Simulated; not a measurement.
{"formula": "Na3NpO4(OH)2", "space_group": "Fdd2", "property": "Seebeck coefficient against doping and temperature", "of": {"carriers": "holes"}, "method": {"name": "Boltzmann equation at a constant relaxation time, on r²SCAN's bands with spin–orbit coupling", "program": "The DFT code and BoltzTraP2 26.3.1", "known_error": "In our only tests with gaps over 1 eV in r²SCAN, on three oxides and TiCoSb, whose gaps reach 2.2 eV, it fell short of all 14 measured coefficients, typically by a third. Our checks add no k-points between the lines that a note describes, so a value can occasionally be off by several times what they show, above all where many bands cross near an edge, as in a supercell."}, "notes": ["Each mass is that of one parabolic band with as many holes and the same conductivity or Seebeck coefficient. Those are of the holes alone, and count the undoped crystal's own among them.", "The values without an axis are for grains of all orientations side by side.", "While one sign of carrier conducts, the coefficient depends on how the relaxation time changes with energy, and not on its length. The second set of values has scattering in proportion to the density of states, which in doped crystals missed measurements by more, nearly always falling short, and sometimes had the wrong sign.", "The highest power factor is sought among the dopings of 10¹⁷ to 10²¹ per cm³ that give the coefficient the carriers' own sign, and leave the Fermi level within 0.5 eV of the gap.", "Doping only moves the Fermi level in the static crystal's bands, which is crude at 10²¹ per cm³. Phonon drag and polarons are left out, and whether the crystal can be so doped or so heated isn't calculated.", "The remaining notes are on the crystal's structure and ground state.", "Where empty 5f levels set the gap, that in r²SCAN can be far narrower than a hybrid functional's, and we haven't tested it against measurement.", "With spin–orbit coupling a gap in r²SCAN is usually too narrow, so it needn't be nearer the real one than the gap without."], "caution": "Some of these results are doubtful; see the notes after them.", "structure": {"cell": {"a": 5.927, "b": 20.072, "c": 10.211}, "sites": [["Na", "8a", 0, 0, 0], ["Na", "16b", 0.0042, 0.0911, 0.3422], ["Np", "8a", 0, 0, 0.6656], ["O", "16b", 0.0579, 0.3205, 0.402], ["O", "16b", 0.1054, 0.3027, 0.7851], ["O", "16b", 0.1094, 0.3022, 0.0482], ["H", "16b", 0.0065, 0.3624, 0.3651]], "relaxed_in": "r²SCAN", "starting_structure": "a measured one from the Crystallography Open Database"}, "values": {"net_doping_per_cm3": [1e+18, 1e+19, 1e+20, 1e+21], "seebeck_coefficient_microvolt_per_K": {"300 K": [698, 500, 303, 116], "600 K": [764, 566, 367, 169], "900 K": [752, 594, 396, 196]}, "seebeck_coefficient_with_scattering_by_density_of_states_microvolt_per_K": {"300 K": [644, 446, 249, 61], "600 K": [724, 526, 327, 130], "900 K": [727, 564, 366, 167]}, "seebeck_coefficient_by_axis_microvolt_per_K": {"a": {"300 K": [710, 512, 315, 130], "600 K": [771, 573, 374, 175], "900 K": [756, 597, 399, 198]}, "b": {"300 K": [695, 497, 300, null], "600 K": [null, null, null, null], "900 K": [null, null, null, null]}, "c": {"300 K": [686, 487, 290, null], "600 K": [null, null, null, null], "900 K": [null, null, null, null]}}, "conductivity_over_relaxation_time_1e18_per_ohm_m_s": {"300 K": [0.0037, 0.037, 0.36, 2.7], "600 K": [0.0018, 0.018, 0.17, 1.5], "900 K": [0.0017, 0.011, 0.11, 0.97]}, "conductivity_over_relaxation_time_by_axis_1e18_per_ohm_m_s": {"a": {"300 K": [0.0032, 0.032, 0.31, 2.5], "600 K": [0.0017, 0.017, 0.16, 1.4], "900 K": [0.0016, 0.011, 0.1, 0.94]}, "b": {"300 K": [0.0064, 0.064, 0.62, 4.7], "600 K": [null, null, null, null], "900 K": [null, null, null, null]}, "c": {"300 K": [0.0016, 0.015, 0.15, null], "600 K": [null, null, null, null], "900 K": [null, null, null, null]}}, "undoped_seebeck_coefficient_microvolt_per_K": {"900 K": 787}, "undoped_seebeck_coefficient_with_scattering_by_density_of_states_microvolt_per_K": {"900 K": 773}, "undoped_seebeck_coefficient_by_axis_microvolt_per_K": {"a": {"900 K": 794}, "b": {"900 K": null}, "c": {"900 K": null}}, "undoped_conductivity_over_relaxation_time_1e18_per_ohm_m_s": {"900 K": 0.00098}, "undoped_conductivity_over_relaxation_time_by_axis_1e18_per_ohm_m_s": {"a": {"900 K": 0.00094}, "b": {"900 K": null}, "c": {"900 K": null}}, "undoped_carriers_of_each_sign_per_cm3": {"900 K": 8.8e+17}, "fermi_level_below_the_valence_band_top_eV": {"300 K": [-0.16, -0.1, -0.03, 0.04], "600 K": [-0.38, -0.26, -0.14, -0.01], "900 K": [-0.58, -0.44, -0.26, -0.07]}, "conductivity_mass_in_electron_masses": {"300 K": [7.6, 7.6, 7.8, 10], "600 K": [16, 16, 16, 19], "900 K": [25, 25, 26, 29]}, "seebeck_mass_in_electron_masses": {"300 K": [4.9, 4.9, 4.8, 4.3], "600 K": [4.1, 4.1, 4.0, 3.6], "900 K": [3.4, 3.4, 3.4, 3.1]}, "highest_power_factor_over_relaxation_time_1e10_W_per_m_K2_s": {"300 K": 4.6, "600 K": 4.3, "900 K": 3.7}, "doping_at_that_power_factor_per_cm3": {"300 K": 4e+20, "600 K": 7e+20, "900 K": 9e+20}, "seebeck_coefficient_at_that_power_factor_microvolt_per_K": {"300 K": 185, "600 K": 199, "900 K": 202}, "gap_of_these_bands_eV": 1.36}, "ground_state": {"method": "r²SCAN", "program": "dft", "energy_above_hull_meV_per_atom": 5, "magnetic_order": "none"}, "notes_on_the_results": {"notes": ["The undoped crystal's own electrons and holes change the coefficient by 10 μV/K or more up to 10¹⁸ per cm³ at 900 K, and the second set's often at heavier doping and lower temperature too. Those values hang on the gap, and on giving electrons and holes the same relaxation time. r²SCAN usually makes a gap too narrow. HSE06 gives these bands a gap of 3.14 eV.", "The holes are so heavy that they may hop rather than move in bands, which the calculation assumes.", "The bands have a gap of 1.36 eV, against a gap of 1.72 eV without spin–orbit coupling. r²SCAN puts empty f bands too low and filled ones too high, so these results would be unreliable if the narrow f bands of Np lay near a band edge, which this calculation doesn't tell.", "Within 0.3 eV of their top, the valence bands have maxima at the zone-boundary point k = (0, 1, 0) (one valley, 0.01 eV lower), at the zone-boundary point k = (0, 1, 1) (one valley, in one spin–orbit branch, 0.10 eV lower) and at the zone-boundary point k = (0, 0, 1) (one valley, in one spin–orbit branch, 0.12 eV lower). Here k is in the reciprocal axes of the conventional cell. Valleys with a barrier of under 15 meV between them count as one. Where the coupling parts the spins, a valley that is named for a point may lie beside it. Where two bands cross, the interpolation can make the crossing look like a valley.", "The sums count the calculated bands' states within 1.2 eV of the band edges, with BoltzTraP2's limit on the Fermi function's argument (fd._FD_XMAX) set to 60. For the second set, our script finds the mean squared velocity at each energy in bins of 0.005 meV, on up to eight randomly shifted k-meshes.", "BoltzTraP2 interpolated the bands from 161 k-points that symmetry leaves distinct, and misses further points near the edges by about 1 meV. The crystal's lattice planes lie up to 10.0 Å apart, so each k-point near a band edge was put on a line of 12 across the zone, at right angles to those planes. As a check, the sums were repeated with lines of half as many, and with a Fourier series that is smoother from one line to the next, each time with other random shifts. That changes the given tables of Seebeck coefficients and conductivities by 4% or less, with a coefficient's size taken as at least 86 μV/K and at most 500. Any that it changes by over 5%, or doesn't give, is null, as is an axis's coefficient wherever its conductivity is. So is any mass or power factor that rests on one, or itself changes by over 10%, or whose best doping isn't settled.", "The undoped values hang on the gap, and the coefficient above all on the assumption that electrons and holes have the same relaxation time. At 300 and 600 K so few carriers cross the gap that they aren't given."]}, "run_times": {"this_property": ["r²SCAN+SOC single point with band energies, 3 runs (24 atoms, 32 k-points): from 83 s (bands at 30 k-points) to 5.0 min (bands at 124 k-points) on 16 vCPUs, summing to 8.5 min.", "BoltzTraP2, band interpolation and Boltzmann transport, 3 runs (24 atoms, 32 bands): from 25 s (161 irreducible k-points) to 27 s (88 irreducible k-points) on 4 vCPUs (AMD EPYC), summing to 79 s.", "BoltzTraP2, band interpolation and search for valleys (24 atoms, 32 bands, 43 irreducible k-points): 2 s on 4 vCPUs (Intel Xeon).", "Together these used 2.4 vCPU-hours."]}}